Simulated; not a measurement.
{"formula": "ZrTi3N4", "space_group": "Pm-3m", "property": "phonon spectrum", "method": {"name": "harmonic phonons by finite displacements in r²SCAN", "program": "The DFT code for the forces and phonopy 4.13 for the interpolation, with our own scripts for the force constants and sums", "known_error": "In our tests on crystals that r²SCAN makes metals without moments, the entropy at 298 K was typically 2% from the measured one and at worst 13% too low (13 crystals), the highest optical frequency at Γ, without any longitudinal shift, typically 4% and at worst 14% (14), and the zone's boundary wasn't tested."}, "notes": ["The force constants are from frozen waves at 5 distinct wavevectors, on a superlattice that is at least 12 Å across.", "The electrons are smeared by 0.15 eV, which weakens any anomaly that comes from the Fermi surface.", "The sums over the modes are given whether or not the crystal survives to each temperature, and leave out anharmonicity, thermal expansion and the electrons' part.", "The k-points can move a metal's low modes far: in our tests a denser mesh raised one by half in one metal, and made a large imaginary one real in another.", "An instability that the Fermi surface causes between the calculated wavevectors could be missed, as could a weak one to a uniform strain.", "The Debye temperature is that of a Debye spectrum with the same mean frequency, and can lie far from the usual one, which rests on the sound waves.", "The dispersion's lines are in the reciprocal axes of the conventional cell, and run from Γ up to the wave that doubles the primitive cell. A point with * is interpolated, which is least sure for the lowest branches, and can make a real mode imaginary."], "structure": {"cell": {"a": 4.343}, "sites": [["Zr", "1a", 0, 0, 0], ["Ti", "3c", 0, 0.5, 0.5], ["N", "1b", 0.5, 0.5, 0.5], ["N", "3d", 0.5, 0, 0]], "relaxed_in": "r²SCAN", "starting_structure": "an ordered model of a disordered alloy, made by putting other elements into a structure from the Materials Project or the Crystallography Open Database and relaxing it with the learned potential PET-OMat"}, "values": {"has_imaginary_modes": false, "highest_frequency_cm-1": 722, "optical_frequencies_at_gamma_cm-1": [216, 216, 216, 264, 264, 264, 281, 281, 281, 449, 449, 449, 464, 464, 464, 484, 484, 484, 636, 636, 636], "frequencies_at_zone_boundary_cm-1": {"M": [91, 154, 155, 155, 196, 197, 221, 224, 262, 262, 269, 269, 433, 433, 438, 448, 450, 450, 476, 499, 499, 620, 671, 702], "R": [123, 123, 153, 153, 153, 187, 187, 187, 188, 277, 277, 277, 451, 451, 451, 451, 451, 451, 512, 512, 512, 674, 674, 722], "X": [141, 154, 162, 162, 193, 193, 227, 239, 260, 260, 278, 278, 436, 436, 444, 459, 459, 464, 464, 474, 482, 629, 629, 683]}, "dispersion_cm-1": {"(ζ, 0, 0)": {"ζ = 0": [0, 0, 0, 216, 216, 216, 264, 264, 264, 281, 281, 281, 449, 449, 449, 464, 464, 464, 484, 484, 484, 636, 636, 636], "ζ = 1/8*": [48, 48, 94, 208, 220, 220, 252, 270, 270, 274, 277, 277, 449, 449, 456, 462, 464, 464, 480, 480, 484, 636, 636, 644], "ζ = 1/4*": [92, 92, 163, 190, 219, 222, 222, 259, 267, 267, 282, 282, 446, 446, 456, 465, 465, 469, 473, 473, 483, 635, 635, 661], "ζ = 3/8*": [134, 134, 154, 176, 211, 211, 214, 244, 260, 260, 283, 283, 439, 439, 448, 461, 461, 467, 467, 475, 482, 631, 631, 677], "ζ = 1/2": [141, 154, 162, 162, 193, 193, 227, 239, 260, 260, 278, 278, 436, 436, 444, 459, 459, 464, 464, 474, 482, 629, 629, 683]}, "(ζ, ζ, 0)": {"ζ = 0": [0, 0, 0, 216, 216, 216, 264, 264, 264, 281, 281, 281, 449, 449, 449, 464, 464, 464, 484, 484, 484, 636, 636, 636], "ζ = 1/8*": [70, 73, 128, 204, 220, 225, 253, 258, 273, 274, 275, 275, 450, 455, 456, 463, 464, 464, 477, 478, 484, 636, 643, 646], "ζ = 1/4*": [122, 139, 168, 208, 216, 220, 233, 233, 262, 266, 270, 286, 447, 457, 458, 459, 461, 465, 467, 480, 487, 633, 656, 669], "ζ = 3/8*": [110, 153, 172, 178, 186, 205, 228, 237, 259, 266, 269, 274, 438, 443, 445, 452, 452, 458, 471, 493, 495, 625, 667, 692], "ζ = 1/2": [91, 154, 155, 155, 196, 197, 221, 224, 262, 262, 269, 269, 433, 433, 438, 448, 450, 450, 476, 499, 499, 620, 671, 702]}, "(ζ, ζ, ζ)": {"ζ = 0": [0, 0, 0, 216, 216, 216, 264, 264, 264, 281, 281, 281, 449, 449, 449, 464, 464, 464, 484, 484, 484, 636, 636, 636], "ζ = 1/8*": [88, 88, 154, 208, 208, 232, 257, 258, 258, 263, 280, 280, 456, 456, 458, 463, 463, 466, 472, 481, 481, 643, 643, 648], "ζ = 1/4": [152, 152, 176, 176, 210, 226, 226, 234, 243, 261, 286, 286, 454, 458, 458, 460, 460, 466, 477, 488, 488, 658, 658, 677], "ζ = 3/8*": [135, 135, 171, 171, 171, 194, 194, 202, 214, 279, 280, 280, 451, 453, 453, 455, 455, 458, 501, 505, 505, 670, 670, 708], "ζ = 1/2": [123, 123, 153, 153, 153, 187, 187, 187, 188, 277, 277, 277, 451, 451, 451, 451, 451, 451, 512, 512, 512, 674, 674, 722]}}, "density_of_states": {"bin_width_cm-1": 40, "percent_of_modes": [0, 0, 2, 6, 13, 12, 13, 4, 0, 0, 1, 28, 8, 0, 0, 3, 7, 3, 0]}, "mean_frequency_cm-1": 363, "mean_frequency_by_element_cm-1": {"Zr": 233, "Ti": 220, "N": 503}, "debye_temperature_of_the_mean_frequency_K": 696, "widest_gap_cm-1": 145, "branch_groups": [{"branches": 12, "range_cm-1": [0, 288], "kinetic_energy_percent": {"Ti": 72, "Zr": 24}}, {"branches": 9, "range_cm-1": [433, 512], "kinetic_energy_percent": {"N": 96}}, {"branches": 3, "range_cm-1": [620, 722], "kinetic_energy_percent": {"N": 97}}], "zero_point_energy_meV_per_atom": 67.5, "vibrational_free_energy_meV_per_atom": {"50 K": 67, "100 K": 67, "200 K": 60, "298 K": 46, "600 K": -34, "1000 K": -195}, "vibrational_entropy_J_per_K_mol_atoms": {"50 K": 0.4, "100 K": 3.1, "200 K": 10.4, "298 K": 17.3, "600 K": 32.3, "1000 K": 44.4}, "isochoric_heat_capacity_J_per_K_mol_atoms": {"50 K": 1.5, "100 K": 6.7, "200 K": 14.8, "298 K": 19.1, "600 K": 23.2, "1000 K": 24.3}, "isochoric_specific_heat_at_298_K_J_per_g_K": 0.524, "mean_on_site_force_constant_N_per_m": {"Zr": 338, "Ti": 150, "N": 217}, "rms_displacement_along_one_axis_at_298_K_Å": {"Zr": 0.047, "Ti": 0.066, "N": 0.06}, "rms_displacement_along_one_axis_at_0_K_Å": {"Zr": 0.03, "Ti": 0.042, "N": 0.051}}, "ground_state": {"method": "r²SCAN", "program": "dft", "energy_above_hull_meV_per_atom": 74, "magnetic_order": "none"}, "notes_on_the_results": {"notes": ["The zone's boundary is listed only where a wave doubles the cell. The softest mode there has 100% of its kinetic energy on Ti. Ti moves furthest."]}, "run_times": {"this_property": ["r²SCAN single point (8 atoms, 1,024 k-points): 8 s on 4 vCPUs (AMD EPYC).", "r²SCAN single point, 13 runs: from 13 s (8 atoms, 1,024 k-points) to 73 s (32 atoms, 256 k-points) on 16 vCPUs, summing to 7.7 min.", "phonopy, phonon spectrum and thermal properties from given force constants (8 atoms): 2 s on 4 vCPUs (Intel Xeon).", "phonopy, phonon density of states from given force constants (8 atoms): 2 s on 4 vCPUs (Intel Xeon).", "phonopy, phonon dispersion from given force constants (8 atoms): 1 s on 4 vCPUs (Intel Xeon).", "Together these used 2.1 vCPU-hours."]}}